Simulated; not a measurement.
{"formula": "Zr5Sb4", "space_group": "P6_3/mcm", "property": "phonon spectrum", "method": {"name": "harmonic phonons by finite displacements in r²SCAN", "program": "The DFT code for the forces and phonopy 4.13 for the interpolation, with our own scripts for the force constants and sums", "known_error": "In our tests on crystals that r²SCAN makes metals without moments, the entropy at 298 K was typically 2% from the measured one and at worst 13% too low (13 crystals), the highest optical frequency at Γ, without any longitudinal shift, typically 4% and at worst 14% (14), and the zone's boundary wasn't tested."}, "notes": ["The force constants are from frozen waves at 4 distinct wavevectors, on a superlattice that is at least 11 Å across.", "The electrons are smeared by 0.15 eV, which weakens any anomaly that comes from the Fermi surface.", "The sums over the modes are given whether or not the crystal survives to each temperature, and leave out anharmonicity, thermal expansion and the electrons' part.", "The k-points can move a metal's low modes far: in our tests a denser mesh raised one by half in one metal, and made a large imaginary one real in another.", "An instability that the Fermi surface causes between the calculated wavevectors could be missed, as could a weak one to a uniform strain.", "The Debye temperature is that of a Debye spectrum with the same mean frequency, and can lie far from the usual one, which rests on the sound waves.", "The dispersion's lines are in the reciprocal axes of the conventional cell, and run from Γ up to the wave that doubles the primitive cell. A point with * is interpolated, which is least sure for the lowest branches, and can make a real mode imaginary.", "The values leave out spin–orbit coupling."], "structure": {"cell": {"a": 8.821, "c": 5.942}, "sites": [["Zr", "4d", "1/3", "2/3", 0], ["Zr", "6g", 0.2807, 0, 0.25], ["Sb", "2b", 0, 0, 0], ["Sb", "6g", 0.6105, 0, 0.25]], "relaxed_in": "r²SCAN", "starting_structure": "a calculated one from the Materials Project"}, "values": {"has_imaginary_modes": false, "highest_frequency_cm-1": 252, "optical_frequencies_at_gamma_cm-1": [58, 73, 73, 82, 82, 93, 95, 95, 98, 101, 101, 106, 110, 112, 112, 114, 115, 115, 117, 117, 124, 126, 138, 138, 140, 140, 141, 141, 144, 152, 152, 154, 163, 166, 166, 166, 168, 168, 168, 172, 172, 189, 189, 207, 207, 221, 234, 236, 238, 238, 252], "frequencies_at_zone_boundary_cm-1": {"M": [44, 52, 54, 56, 76, 76, 79, 84, 84, 85, 88, 99, 100, 100, 102, 103, 110, 113, 115, 117, 118, 122, 127, 129, 133, 135, 135, 138, 140, 142, 142, 142, 146, 154, 154, 155, 159, 159, 163, 170, 172, 172, 173, 178, 190, 190, 209, 211, 219, 235, 235, 240, 246, 248], "A": [68, 68, 68, 68, 87, 87, 87, 87, 90, 90, 98, 98, 101, 101, 101, 101, 111, 111, 115, 115, 115, 115, 122, 122, 124, 124, 124, 124, 146, 146, 147, 147, 147, 147, 164, 164, 164, 164, 170, 170, 180, 180, 182, 182, 182, 182, 182, 182, 228, 228, 228, 228, 236, 236], "L": [72, 72, 81, 81, 82, 82, 82, 82, 93, 93, 93, 93, 105, 105, 108, 108, 110, 110, 115, 115, 120, 120, 120, 120, 129, 129, 139, 139, 143, 143, 147, 147, 151, 151, 153, 153, 163, 163, 168, 168, 168, 168, 179, 179, 181, 181, 182, 182, 229, 229, 231, 231, 232, 232]}, "dispersion_cm-1": {"(ζ, 0, 0)": {"ζ = 0": [0, 0, 0, 58, 73, 73, 82, 82, 93, 95, 95, 98, 101, 101, 106, 110, 112, 112, 114, 115, 115, 117, 117, 124, 126, 138, 138, 140, 140, 141, 141, 144, 152, 152, 154, 163, 166, 166, 166, 168, 168, 168, 172, 172, 189, 189, 207, 207, 221, 234, 235, 238, 238, 252], "ζ = 1/4*": [26, 28, 50, 62, 68, 76, 81, 82, 83, 86, 91, 97, 100, 103, 103, 103, 111, 115, 115, 118, 123, 124, 124, 127, 131, 132, 137, 139, 140, 142, 144, 144, 146, 146, 155, 161, 162, 164, 164, 168, 171, 171, 172, 175, 189, 189, 208, 209, 220, 235, 235, 239, 242, 250], "ζ = 1/2": [44, 52, 54, 56, 76, 76, 79, 84, 84, 85, 88, 99, 100, 100, 102, 103, 110, 113, 115, 117, 118, 122, 127, 129, 133, 135, 135, 138, 140, 142, 142, 142, 146, 154, 154, 155, 159, 159, 163, 170, 172, 172, 173, 178, 190, 190, 209, 211, 219, 235, 235, 240, 246, 248]}, "(ζ, ζ, 0)": {"ζ = 0": [0, 0, 0, 58, 73, 73, 82, 82, 93, 95, 95, 98, 101, 101, 106, 110, 112, 112, 114, 115, 115, 117, 117, 124, 126, 138, 138, 140, 140, 141, 141, 144, 152, 152, 154, 163, 166, 166, 166, 168, 168, 168, 172, 172, 189, 189, 207, 207, 221, 234, 235, 238, 238, 252], "ζ = 1/3*": [46, 58, 58, 63, 71, 71, 78, 78, 89, 89, 90, 95, 97, 97, 104, 113, 113, 116, 116, 117, 121, 121, 122, 126, 128, 128, 136, 140, 141, 144, 144, 146, 146, 149, 152, 152, 160, 160, 165, 171, 171, 174, 176, 176, 190, 190, 210, 210, 219, 235, 235, 244, 244, 248], "ζ = 1/2": [44, 52, 54, 56, 76, 76, 79, 84, 84, 85, 88, 99, 100, 100, 102, 103, 110, 113, 115, 117, 118, 122, 127, 129, 133, 135, 135, 138, 140, 142, 142, 142, 146, 154, 154, 155, 159, 159, 163, 170, 172, 172, 173, 178, 190, 190, 209, 211, 219, 235, 235, 240, 246, 248]}, "(0, 0, ζ)": {"ζ = 0": [0, 0, 0, 58, 73, 73, 82, 82, 93, 95, 95, 98, 101, 101, 106, 110, 112, 112, 114, 115, 115, 117, 117, 124, 126, 138, 138, 140, 140, 141, 141, 144, 152, 152, 154, 163, 166, 166, 166, 168, 168, 168, 172, 172, 189, 189, 207, 207, 221, 234, 235, 238, 238, 252], "ζ = 1/4*": [36, 36, 64, 71, 82, 82, 84, 84, 90, 90, 97, 100, 102, 102, 103, 103, 104, 111, 112, 112, 115, 115, 120, 123, 132, 132, 134, 134, 142, 143, 143, 146, 151, 154, 154, 158, 160, 160, 169, 170, 170, 171, 174, 174, 187, 187, 215, 215, 217, 219, 225, 236, 236, 247], "ζ = 1/2": [68, 68, 68, 68, 87, 87, 87, 87, 90, 90, 98, 98, 101, 101, 101, 101, 111, 111, 115, 115, 115, 115, 122, 122, 124, 124, 124, 124, 146, 146, 147, 147, 147, 147, 164, 164, 164, 164, 170, 170, 180, 180, 182, 182, 182, 182, 182, 182, 228, 228, 228, 228, 236, 236]}}, "density_of_states": {"bin_width_cm-1": 20, "percent_of_modes": [0, 1, 2, 8, 13, 15, 14, 15, 14, 4, 3, 8, 2]}, "mean_frequency_cm-1": 139, "mean_frequency_by_element_cm-1": {"Zr": 144, "Sb": 133}, "debye_temperature_of_the_mean_frequency_K": 267, "widest_gap_cm-1": 0, "zero_point_energy_meV_per_atom": 25.9, "vibrational_free_energy_meV_per_atom": {"50 K": 25, "100 K": 21, "200 K": -1, "298 K": -34, "600 K": -180, "1000 K": -433}, "vibrational_entropy_J_per_K_mol_atoms": {"50 K": 4.0, "100 K": 13.4, "200 K": 27.7, "298 K": 37.1, "600 K": 54.1, "1000 K": 66.8}, "isochoric_heat_capacity_J_per_K_mol_atoms": {"50 K": 8.8, "100 K": 17.9, "200 K": 22.8, "298 K": 23.9, "600 K": 24.7, "1000 K": 24.8}, "isochoric_specific_heat_at_298_K_J_per_g_K": 0.228, "mean_on_site_force_constant_N_per_m": {"Zr": 126, "Sb": 143}, "rms_displacement_along_one_axis_at_298_K_Å": {"Zr": 0.08, "Sb": 0.074}, "rms_displacement_along_one_axis_at_0_K_Å": {"Zr": 0.039, "Sb": 0.035}, "rms_displacement_by_axis_at_298_K_Å": {"Zr": {"c": 0.078, "perpendicular to c": 0.082}, "Sb": {"c": 0.075, "perpendicular to c": 0.074}}}, "ground_state": {"method": "r²SCAN", "program": "dft", "energy_above_hull_meV_per_atom": 49, "magnetic_order": "none"}, "notes_on_the_results": {"notes": ["The zone's boundary is listed only where a wave doubles the cell. The softest mode there has 60% of its kinetic energy on Zr and 40% on Sb, and moves the atoms mostly perpendicular to c. Zr moves furthest.", "The spectrum has no gap wider than 6 cm⁻¹."]}, "run_times": {"this_property": ["r²SCAN single point, 6 runs (18 atoms, 360 k-points): 90 s to 11 min each on 4 vCPUs (Intel Xeon), summing to 40 min.", "r²SCAN single point, 21 runs: from 76 s (18 atoms, 360 k-points) to 7.8 min (36 atoms, 180 k-points) on 16 vCPUs, summing to 68 min.", "r²SCAN single point, 3 runs: from 5 s (18 atoms, 360 k-points) to 8 s (36 atoms, 180 k-points) on one H100 GPU, summing to 21 s.", "phonopy, phonon spectrum and thermal properties from given force constants (18 atoms): 2 s on 4 vCPUs (Intel Xeon).", "phonopy, phonon density of states from given force constants (18 atoms): 2 s on 4 vCPUs (AMD EPYC).", "phonopy, phonon dispersion from given force constants (18 atoms): 1 s on 4 vCPUs (Intel Xeon).", "Together these used 21 vCPU-hours and 21 s of an H100."]}}